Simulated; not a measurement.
{"property": "capture of carriers at a defect's level", "host": "zinc-blende GaAs", "formula": "GaAs", "space_group": "F-43m", "defect": "O on a site of As next to Si on a site of Ga", "symbol": "O_As–Si_Ga", "level": "(-1/-2)", "method": "Every value is calculated by DFT, and not measured, in our plane-wave PAW DFT code. Each is under its method's name: the screened hybrid HSE06; DD-r²SCAN, which is r²SCAN with a share of 1/ε∞ = 0.086 of unscreened exact exchange; the middle-range hybrid HISS; or plain r²SCAN, whose gap is too narrow. The cell has 216 sites, on r²SCAN's lattice, with one mean-value k-point and smooth cutoffs centred on 510 eV (HSE06 and HISS) and 540 eV (DD-r²SCAN and r²SCAN). The defect's runs and the band edges take large frozen cores for As. Each charge's start came from a search of many sites, shapes and spins in r²SCAN and HSE06, on an earlier build. HSE06 relaxed those starts. To find two states that a downhill path joins, one charge's structure is then given the other charge and relaxed. Each method relaxed both states at those spins, and followed each along the line through the minima, with closed shells kept unpolarised. Lower electronic states were searched for at both minima's structures, and not at the other points. The points take a looser SCF tolerance than the default, which moved a test's energy by under 0.2 meV. Where the carrier leaves its orbital on the defect, the difference of the two curves is extended as a straight line. Levels have Kumagai and Oba's correction (Phys. Rev. B 89, 195205), and count from that method's own band edges. The ions beyond the cell are added, as a second vibration that a point charge displaces, to the relaxation energies, Huang–Rhys factors, light, barriers and cross-sections. Cross-sections follow Alkauskas, Yan and Van de Walle (Phys. Rev. B 90, 075202), on each method's anharmonic curves. All take HSE06's electron–phonon coupling with the bands within 26 meV of the edge, uncorrected for the cell's charge, and a point charge's Sommerfeld factor at HSE06's harmonic mean mass. That analysis is by our own code. There is no spin–orbit coupling, dispersion term, vibrational entropy or narrowing of the gap by vibrations.", "lab_check": {"result": "This kind missed most of the marks that were set before it was compared with measurements. Only its levels passed. The figures are HSE06's, mostly for Si, Ge and GaN, and no gate oxide or silicon nitride was checked.", "levels": "Passed in HSE06 and DD-r²SCAN, and missed in the other two. 55 of 57 were found, and missed by 0.13 eV on average (10% of the gap), and by up to 0.67. DD-r²SCAN's missed by 0.13, HISS's by 0.18 and r²SCAN's by 0.28. Differences within a host missed by 0.14 eV, which is 90% of their mean size, though those over 0.2 eV had the right sign in 93% of pairs. The only three in oxides (Ga₂O₃ and ZnO) were all about 0.4 eV too shallow (34 to 71% of their depth). HSE06's gaps of GaN and AlN are 8% too narrow, and the other hybrids' 5 to 16% too wide. Oxides' gaps may be further off.", "relaxation_energies": "Missed. 20 were too large by 0.17 eV on average (53% of the measured mean), as an offset and not a factor, and the other hybrids' were larger still. In GaN about 0.07 eV of that comes from how the measured ones are defined. Changes within a host were good to 28%, and those over 0.1 eV had the right sign in 96% of pairs. Ten phonon energies were 37% too low, largely as they leave out the ions beyond the cell.", "light": "Missed. All 16 energies were too low, by 0.45 eV on average (17%; DD-r²SCAN's missed by 12% and HISS's by 11%) and by up to 1.3 in ZnO, though changes over 0.2 eV within a host all had the right sign. Ten widths in GaN were within 11% on average, but their order was unreliable.", "cross_sections": "Missed badly. 30 of 44 got a value. The 16 that release under three times their relaxation energy were off by a median factor of 10, and by up to 10⁵. The other 14 were off by a median factor of about 6,000, and by up to 10¹⁰ or more, nearly all too low, as were all 7 at attractive centres.", "barriers": "Missed. The cross-sections' own had a value for only 11, which missed by 0.02 eV on average, or as much as their size. Of the 16 classical barriers on the curves, 8 were under 0.1 eV, and the rest were 0.12 to 2.3 eV. So a high barrier or a small cross-section here doesn't show that the real capture is slow."}, "known_error": "A random sample, of 69 levels of 25 defects, was repeated in HSE06 in a cell about twice as large, at one k-point. In gaps over 2 eV the levels moved by 0.3% of the gap on average, the relaxation energies by 1.5% of their mean and the barriers by 5% of theirs. In narrower gaps those were 1.3%, 7% and 27%, the last mostly in a few cases. Cross-sections typically moved under twofold, but at worst by over 10⁵ (in Ge). By the later, fuller set of those repeats, about one in nine distances between the minima, and one in seven Huang–Rhys factors, moved by 10% or more. Searching 26 crossings in all coordinates changed their barriers by about 20% of their mean, and lowered 5 by over 0.1 eV. In a small cell, VASP's HSE06 repeated 172 sums of the two relaxation energies to 0.3% of their mean in the wider gaps, and to 0.5% in the narrower. In one more it ended in another electronic state, and was 55% higher. A barrier that rests on an extended curve is rough. Searching 61 defects again, with three times the random moves, found a lower state at 7 of their 183 stable charges (4%).", "definitions": "Q is the mass-weighted distance along the straight line from the higher charge's minimum (x = 0) to the lower's (x = 1). A charge's relaxation energy is its energy at the other's structure above its own minimum. Its phonon energy is from the cell's curvature along Q about that minimum, and its Huang–Rhys factor counts the phonons in its relaxation. A barrier on the curves is the least classical energy at which the two states meet, with the carrier at its band's edge. Tunnelling or a crossing off the line can make a real activation energy far lower, and a repulsive centre's field adds to it. Marcus's is (released − λ)²/4λ, for the mean relaxation energy λ, where the two are within twofold. A capture is inverted if it releases more than the final charge's relaxation energy. Light's energies are vertical ones, between the level and that band's edge. They're given where they lie in the gap and both charges keep the carrier on the defect, and don't show that it glows. A width is at half height, for a Gaussian. It takes one vibration along the line for all those in the cell, and so is narrower than they would give wherever soft and stiff ones both take part. A cross-section is for direct capture by many phonons alone, into one final structure, and is the coefficient over √(3kT/m), with the density-of-states mass. It leaves out capture through excited or hydrogen-like states, other vibrations, Auger capture and light, so a real one can be far larger. The carrier is taken to be in its band, though many oxides trap holes by themselves. A host's atom between the sites, with an empty site beside it, has sometimes just swung aside by about 1 Å, with its bonds whole. A small v is a vacancy.", "notes_with_values_in_HSE06_unless_they_name_another_method": ["Some of these results are doubtful; see the notes after them."], "band_gap_eV": {"HSE06": 1.35, "DD-r²SCAN": 1.35, "HISS": 1.72, "r²SCAN": 0.96}, "level_above_valence_band_eV": {"HSE06": 0.44, "DD-r²SCAN": 0.47, "HISS": 0.65, "r²SCAN": 0.29}, "distance_between_the_minima_u½Å": {"HSE06": 3.94, "DD-r²SCAN": 3.76, "HISS": 4.22, "r²SCAN": 2.71}, "longest_move_of_an_atom_Å": {"HSE06": 0.31, "DD-r²SCAN": 0.3, "HISS": 0.35, "r²SCAN": 0.19}, "part_of_each_relaxation_energy_from_ions_beyond_the_cell_eV": 0.01, "states": [{"charge": -1, "net_spin_μB": 1, "structure_in_HSE06": "One O lies between the sites, with 1 Si at 1.60 Å and 1 Ga at 1.85 Å. One Si lies 0.71 Å from a 4-fold site of As, with 1 O at 1.60 Å, 2 Ga at 2.42 to 2.43 Å and 1 As at 2.80 Å. A 4-fold site of Ga is empty, 2.19 Å from the O and 2.05 Å from the Si. Those two atoms are 1.60 Å apart.", "relaxation_is_a_rough_one_from_an_extended_curve_in": "HSE06, DD-r²SCAN and r²SCAN", "relaxation_energy_eV": {"HSE06": 0.19, "DD-r²SCAN": 0.21, "HISS": 0.29, "r²SCAN": 0.1}, "phonon_energy_meV": {"HSE06": 11, "DD-r²SCAN": 11, "HISS": 13, "r²SCAN": 9}, "Huang_Rhys_factor": {"HSE06": 16.0, "DD-r²SCAN": 18.0, "HISS": 22.0, "r²SCAN": 9.9}}, {"charge": -2, "net_spin_μB": 0, "structure_in_HSE06": "One O lies between the sites, with 1 Si at 1.60 Å and 1 Ga at 1.84 Å. One Si lies 0.72 Å from a 4-fold site of As, with 1 O at 1.60 Å, 2 Ga at 2.42 Å and 1 As at 2.79 Å. A 4-fold site of Ga is empty, 2.23 Å from the O and 2.04 Å from the Si. Those two atoms are 1.60 Å apart.", "relaxation_energy_eV": {"HSE06": 0.35, "DD-r²SCAN": 0.33, "HISS": 0.43, "r²SCAN": 0.18}, "phonon_energy_meV": {"HSE06": 14, "DD-r²SCAN": 14, "HISS": 14, "r²SCAN": 14}, "Huang_Rhys_factor": {"HSE06": 25.0, "DD-r²SCAN": 23.0, "HISS": 29.0, "r²SCAN": 12.0}}], "electron_capture": {"reaction": "O_As–Si_Ga(-1) + e⁻ → O_As–Si_Ga(-2)", "centre": "repulsive", "energy_released_eV": {"HSE06": 0.91, "DD-r²SCAN": 0.88, "HISS": 1.07, "r²SCAN": 0.67}, "barrier_rests_on_an_extended_curve_in": "HISS", "barrier_on_the_curves_eV": {"HSE06": 0.19, "DD-r²SCAN": 0.18, "HISS": 0.27, "r²SCAN": 0.15}, "Marcus's_barrier_eV": {"HSE06": 0.38, "DD-r²SCAN": 0.34, "HISS": 0.35, "r²SCAN": 0.49}, "emitted_light_eV": {"HSE06": 0.56, "DD-r²SCAN": 0.54, "HISS": 0.64, "r²SCAN": 0.49}, "its_width_at_0_K_eV": {"HSE06": 0.18, "DD-r²SCAN": 0.18, "HISS": 0.19, "r²SCAN": 0.15}, "absorbed_light_that_frees_the_carrier_eV": {"HISS": 1.36}, "direct_multiphonon_cross_section_at_300_K_cm²": {"HSE06": 1.1e-19, "DD-r²SCAN": 1.2e-19, "HISS": 9.2e-21, "r²SCAN": 3.5e-19}, "its_range_among_the_hybrids_in_decades": 1.1, "in_HSE06": {"coupling_eV_per_u½Å": 0.004, "coupling_taken_at": "O_As–Si_Ga(-1)", "Sommerfeld_factor_at_300_K": 0.24, "coefficient_at_300_K_cm³_per_s": 5.1e-12, "cross_section_cm²": {"150 K": 7.9e-22, "450 K": 7.9e-19}, "its_activation_energy_near_300_K_eV": 0.15}}, "hole_capture": {"reaction": "O_As–Si_Ga(-2) + h⁺ → O_As–Si_Ga(-1)", "centre": "attractive", "energy_released_eV": {"HSE06": 0.44, "DD-r²SCAN": 0.47, "HISS": 0.65, "r²SCAN": 0.29}, "barrier_rests_on_an_extended_curve_in": "HSE06, DD-r²SCAN, HISS and r²SCAN", "barrier_on_the_curves_eV": {"HSE06": 0.14, "DD-r²SCAN": 0.09, "HISS": "0.1 to 0.3, by where the extension begins", "r²SCAN": 0.09}, "Marcus's_barrier_eV": {"HSE06": 0.03, "DD-r²SCAN": 0.04, "HISS": 0.06, "r²SCAN": 0.04}, "emitted_light_eV": {"HISS": 0.36}, "its_width_at_0_K_eV": {"HISS": 0.11}, "absorbed_light_that_frees_the_carrier_eV": {"HSE06": 0.79, "DD-r²SCAN": 0.8, "HISS": 1.08, "r²SCAN": 0.47}, "doubts_on_the_cross_section": "A value over 7.3e-14 cm² passes what s-wave scattering allows at 300 K, so it only shows that the capture is very fast.", "direct_multiphonon_cross_section_at_300_K_cm²": {"HSE06": 4.2e-14, "DD-r²SCAN": 1.3e-13, "r²SCAN": 1.2e-13}, "its_range_among_the_hybrids_in_decades": 0.5, "in_HSE06": {"coupling_eV_per_u½Å": 0.032, "coupling_taken_at": "O_As–Si_Ga(-1)", "Sommerfeld_factor_at_300_K": 8.7, "coefficient_at_300_K_cm³_per_s": 6.5e-07, "cross_section_cm²": {"150 K": 7.1e-15, "450 K": 9.5e-14}, "its_activation_energy_near_300_K_eV": 0.06}}, "agreement_between_methods": {"the_level_lies": {"in the gap's lower half": "HSE06, DD-r²SCAN, HISS and r²SCAN"}, "the_lower_barrier_on_the_curves_is": {"neither, within 0.05 eV or both too high": "HSE06", "the hole's": "DD-r²SCAN and r²SCAN"}, "the_electron's_capture_is": {"inverted": "HSE06, DD-r²SCAN, HISS and r²SCAN"}, "the_hole's_capture_is": {"inverted": "HSE06, DD-r²SCAN, HISS and r²SCAN"}, "range_of_λ_among_the_hybrids_as_percent_of_its_mean": 30}, "atoms_in_HSE06": {"orbital_that_takes_the_carrier": "By Löwdin's projections at x = 0.5 and one k-point, which can make like atoms differ, it has 42% on As3 (mostly p), and 17% on the half of the atoms that is furthest from the defect.", "bonds_and_near_distances_that_change_most_Å_from_-1_to_-2": ["Ga6–As7 2.451 → 2.486", "As8–Ga5 2.453 → 2.486", "As6–Ga4 2.448 → 2.481", "As5–Ga5 2.445 → 2.478", "As4–Ga4 2.446 → 2.478", "As3–Ga5 2.453 → 2.423"], "columns": "atom | place at x = 0, in Å from the defect's middle | move to x = 1, in Å | moments at x = 0 and 1, in μB | Bader charges likewise", "nearest_atoms": ["O1 | 0.76 0.67 -0.38 | -0.04 0.10 0.04 | 0.01 0.00 | -1.55 -1.55", "Si1 | 0.09 0.12 0.97 | -0.02 0.00 0.00 | 0.01 0.00 | 1.02 1.04", "Ga1 | 1.96 2.01 -0.83 | 0.02 0.01 -0.01 | 0.00 0.00 | 1.13 1.13", "As1 | -1.88 -1.87 0.82 | -0.03 0.02 0.02 | 0.02 0.00 | -0.73 -0.71", "As2 | -2.10 0.47 -1.89 | -0.02 0.02 0.02 | 0.03 0.00 | -0.66 -0.65", "Ga2 | 1.85 -0.93 2.25 | 0.00 -0.02 -0.04 | 0.00 0.00 | 0.63 0.63", "Ga3 | -0.99 1.91 2.21 | -0.02 -0.01 0.01 | 0.00 0.00 | 0.64 0.63", "As3 | 0.62 -2.24 -2.07 | -0.17 0.17 0.20 | 0.54 0.00 | -0.56 -0.65", "As4 | 3.48 0.61 -2.10 | -0.03 -0.03 -0.01 | 0.00 0.00 | -0.82 -0.83", "Ga4 | 1.99 -0.77 -3.46 | -0.06 -0.13 0.07 | 0.02 0.00 | 0.81 0.79", "Ga5 | 1.98 -3.63 -0.58 | -0.05 0.05 -0.13 | 0.03 0.00 | 0.80 0.77", "Ga6 | -0.85 -3.61 -3.46 | 0.13 0.06 0.07 | 0.03 0.00 | 0.79 0.78", "As5 | 3.39 -2.22 0.83 | -0.01 -0.03 -0.04 | 0.00 0.00 | -0.81 -0.82", "As6 | 0.55 0.65 -4.84 | 0.02 -0.03 0.03 | 0.00 0.00 | -0.82 -0.82", "As7 | -2.29 -2.18 -4.84 | 0.04 -0.02 0.03 | 0.00 0.00 | -0.82 -0.83", "As8 | 0.56 -5.02 0.85 | 0.02 0.02 -0.03 | 0.00 0.00 | -0.82 -0.82"]}, "curves_in_HSE06": {"columns": "x | Q in u½Å | the cell's energy in eV above its own minimum, of O_As–Si_Ga(-1) | of O_As–Si_Ga(-2). Brackets mark a point that the curve leaves out, as one charge's electrons are changing their state there or before it, and a dash one that wasn't obtained.", "points": ["-2.95 | -11.62 | 2.605 | –", "-2.19 | -8.61 | 1.401 | (2.699)", "-1.47 | -5.79 | 0.613 | (1.798)", "-0.83 | -3.27 | 0.185 | 1.063", "0.00 | 0.00 | 0.000 | 0.335", "0.25 | 0.98 | 0.013 | 0.190", "0.50 | 1.97 | 0.048 | 0.085", "0.75 | 2.95 | 0.097 | 0.021", "1.00 | 3.94 | (0.154) | 0.000", "1.64 | 6.45 | (0.377) | 0.144", "2.30 | 9.07 | (0.849) | 0.603", "2.98 | 11.75 | – | 1.388", "3.74 | 14.72 | – | 2.544"]}, "host_crystal": {"primitive_cell_Å": ["2.8340 -2.8341 0.0000", "-2.8340 0.0000 -2.8340", "2.8340 2.8341 0.0000"], "supercell_matrix": [[3, 6, 3], [3, 0, 3], [3, 0, -3]], "nearest_image_Å": 17, "means_over_directions_in_r²SCAN": {"optical_permittivity": 11.67, "static_permittivity": 13.6, "mean_longitudinal_optical_phonon_meV": 36}, "masses_of_one_band_and_valley_in_HSE06": {"electron": {"density_of_states": 0.061, "harmonic_mean": 0.061}, "hole": {"density_of_states": 0.58, "harmonic_mean": 0.13}}}, "notes_on_the_results": {"notes_with_values_in_HSE06_unless_they_name_another_method": ["This O_As–Si_Ga(-1) lies 0.26 eV above the lowest that was found at that charge, and so is metastable. The level between the two charges' lowest states is at 0.70 eV from the valence band's edge.", "In O_As–Si_Ga(-1), O has left its site.", "O_As–Si_Ga(-1) is never the lowest charge (a negative U), by at least 0.50 eV: 0 and -2 are equal at 1.20 eV from the valence band's edge.", "In O_As–Si_Ga(-2), O has left its site.", "In this host bonds that should be equal can come out slightly unequal. "]}, "run_times": ["HSE06 relaxation and search for lower electronic states in our DFT code, 4 runs (216 atoms): 53 to 90 s each on one H100.", "HSE06 in our DFT code: both charges' relaxations, the points of both curves, and the searches for lower electronic states (216 atoms): 501 s on one H100.", "HSE06 relaxation of the perfect supercell, and band edges in the primitive cell, in our DFT code (216 atoms): 16 s on one H100.", "HSE06 electron–phonon couplings with the band edges in our DFT code (216 atoms): 599 s on one H100.", "DD-r²SCAN in our DFT code: both charges' relaxations, the points of both curves, and the searches for lower electronic states (216 atoms): 549 s on one H100.", "DD-r²SCAN relaxation of the perfect supercell, and band edges in the primitive cell, in our DFT code (216 atoms): 33 s on one H100.", "HISS in our DFT code: both charges' relaxations, the points of both curves, and the searches for lower electronic states (216 atoms): 532 s on one H100.", "HISS relaxation of the perfect supercell, and band edges in the primitive cell, in our DFT code (216 atoms): 32 s on one H100.", "r²SCAN in our DFT code: both charges' relaxations, the points of both curves, and the searches for lower electronic states (216 atoms): 3,516 s on 32 vCPUs (AMD EPYC 9755).", "r²SCAN relaxation of the perfect supercell, and band edges in the primitive cell, in our DFT code (216 atoms): 182 s on 32 vCPUs (Intel Xeon)."]}